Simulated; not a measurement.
{"formula": "CaGa2TeO6", "space_group": "C2/c", "property": "infrared spectrum", "method": {"name": "r²SCAN, from the harmonic vibrations at Γ and the Born charges", "program": "dft", "known_error": "In our tests of r²SCAN on 200 measured infrared and Raman lines of 41 crystals, half of the frequencies were within 1.6% and nine in ten within 7%, soft ones worst, but no intensity was compared with a measurement."}, "notes": ["By symmetry, the optical modes are 14Ag + 16Bg, seen in Raman spectra alone; and 13Au + 14Bu, seen in infrared spectra alone.", "Only a few kinds of bond are examined in naming a mode's motion, so it may also stretch others.", "The lines are at their harmonic, transverse frequencies, and a negative one is imaginary. Stability away from Γ wasn't calculated. Intensities are areas, averaged over directions and for a mole of the formula as it's written. A relative one has the largest as 100, and is null where symmetry forbids the line. Brackets give the direction of the field that is absorbed. Only the main shares of the kinetic energy are given.", "The values leave out spin–orbit coupling.", "The remaining notes are on the crystal's structure and ground state.", "The gap in r²SCAN is typically 20 to 30% too narrow, by our tests."], "caution": "Some of these results are doubtful; see the notes after them.", "values": {"infrared_active_lines": 27, "strongest_line_cm-1": null, "as_calculated_for_the_unstable_structure": {"strongest_line_cm-1": 403, "its_intensity_km_per_mol": 1448, "total_intensity_km_per_mol": 7383, "highest_polar_longitudinal_frequency_cm-1": 797, "lines": [{"frequency_cm-1": -64, "symmetry": "Bg", "relative_intensity": null, "raman_active": true, "kinetic_energy": "Ca 39%, O 30%, Ga 25%"}, {"frequency_cm-1": 65, "symmetry": "Bu (⊥ b)", "relative_intensity": 10, "raman_active": false, "kinetic_energy": "Ca 51%, O 24%"}, {"frequency_cm-1": 89, "symmetry": "Ag", "relative_intensity": null, "raman_active": true, "kinetic_energy": "Ga 42%, O 38%, Te 21%"}, {"frequency_cm-1": 90, "symmetry": "Bg", "relative_intensity": null, "raman_active": true, "kinetic_energy": "Te 50%, Ga 35%"}, {"frequency_cm-1": 115, "symmetry": "Ag", "relative_intensity": null, "raman_active": true, "kinetic_energy": "Ga 65%, O 20%"}, {"frequency_cm-1": 120, "symmetry": "Bg", "relative_intensity": null, "raman_active": true, "kinetic_energy": "Te 51%, Ca 24%"}, {"frequency_cm-1": 123, "symmetry": "Bu (⊥ b)", "relative_intensity": 3, "raman_active": false, "kinetic_energy": "Ga 41%, Te 25%, O 23%"}, {"frequency_cm-1": 136, "symmetry": "Bg", "relative_intensity": null, "raman_active": true, "kinetic_energy": "Te 44%, O 42%"}, {"frequency_cm-1": 150, "symmetry": "Ag", "relative_intensity": null, "raman_active": true, "kinetic_energy": "Ga 34%, O 30%, Ca 18%"}, {"frequency_cm-1": 160, "symmetry": "Bu (⊥ b)", "relative_intensity": 7, "raman_active": false, "kinetic_energy": "O 63%, Ga 29%"}, {"frequency_cm-1": 167, "symmetry": "Au (∥ b)", "relative_intensity": 0, "raman_active": false, "kinetic_energy": "Ga 41%, O 40%, Ca 19%"}, {"frequency_cm-1": 175, "symmetry": "Au (∥ b)", "relative_intensity": 3, "raman_active": false, "kinetic_energy": "Te 37%, Ga 36%, O 25%"}, {"frequency_cm-1": 186, "symmetry": "Au (∥ b)", "relative_intensity": 2, "raman_active": false, "kinetic_energy": "O 73%, Ga 18%"}, {"frequency_cm-1": 188, "symmetry": "Bg", "relative_intensity": null, "raman_active": true, "kinetic_energy": "Ga 55%, O 35%"}, {"frequency_cm-1": 201, "symmetry": "Ag", "relative_intensity": null, "raman_active": true, "kinetic_energy": "Ga 40%, O 30%, Te 30%"}, {"frequency_cm-1": 205, "symmetry": "Bu (⊥ b)", "relative_intensity": 35, "raman_active": false, "kinetic_energy": "O 62%, Te 28%"}, {"frequency_cm-1": 210, "symmetry": "Ag", "relative_intensity": null, "raman_active": true, "kinetic_energy": "O 57%, Ga 21%, Ca 20%"}, {"frequency_cm-1": 216, "symmetry": "Bu (⊥ b)", "relative_intensity": 0, "raman_active": false, "kinetic_energy": "Ga 38%, Te 29%, O 23%"}, {"frequency_cm-1": 217, "symmetry": "Bg", "relative_intensity": null, "raman_active": true, "kinetic_energy": "O 54%, Ca 31%"}, {"frequency_cm-1": 237, "symmetry": "Au (∥ b)", "relative_intensity": 0, "raman_active": false, "kinetic_energy": "O 63%, Ga 36%"}, {"frequency_cm-1": 241, "symmetry": "Bg", "relative_intensity": null, "raman_active": true, "kinetic_energy": "Ga 47%, O 42%"}, {"frequency_cm-1": 250, "symmetry": "Bu (⊥ b)", "relative_intensity": 2, "raman_active": false, "kinetic_energy": "Ca 40%, O 31%, Ga 16%"}, {"frequency_cm-1": 257, "symmetry": "Au (∥ b)", "relative_intensity": 15, "raman_active": false, "kinetic_energy": "Ga 50%, O 32%"}, {"frequency_cm-1": 286, "symmetry": "Ag", "relative_intensity": null, "raman_active": true, "kinetic_energy": "Ca 42%, Ga 35%, O 21%"}, {"frequency_cm-1": 291, "symmetry": "Bg", "relative_intensity": null, "raman_active": true, "kinetic_energy": "O 58%, Ca 21%"}, {"frequency_cm-1": 301, "symmetry": "Ag", "relative_intensity": null, "raman_active": true, "kinetic_energy": "O 79%"}, {"frequency_cm-1": 302, "symmetry": "Bu (⊥ b)", "relative_intensity": 5, "raman_active": false, "kinetic_energy": "O 76%, Ca 22%"}, {"frequency_cm-1": 308, "symmetry": "Au (∥ b)", "relative_intensity": 4, "raman_active": false, "kinetic_energy": "Ca 50%, O 25%, Ga 20%"}, {"frequency_cm-1": 312, "symmetry": "Bg", "relative_intensity": null, "raman_active": true, "kinetic_energy": "O 71%, Ga 15%"}, {"frequency_cm-1": 336, "symmetry": "Bu (⊥ b)", "relative_intensity": 2, "raman_active": false, "kinetic_energy": "O 46%, Ca 26%, Ga 22%"}, {"frequency_cm-1": 341, "symmetry": "Ag", "relative_intensity": null, "raman_active": true, "kinetic_energy": "O 80%, Ga 18%"}, {"frequency_cm-1": 363, "symmetry": "Bg", "relative_intensity": null, "raman_active": true, "kinetic_energy": "Ca 51%, O 31%"}, {"frequency_cm-1": 373, "symmetry": "Bu (⊥ b)", "relative_intensity": 76, "raman_active": false, "kinetic_energy": "O 66%, Ga 24%"}, {"frequency_cm-1": 389, "symmetry": "Au (∥ b)", "relative_intensity": 34, "raman_active": false, "kinetic_energy": "O 75%, Ga 19%"}, {"frequency_cm-1": 396, "symmetry": "Bg", "relative_intensity": null, "raman_active": true, "kinetic_energy": "O 77%", "motion": "stretches Te–O"}, {"frequency_cm-1": 403, "symmetry": "Bu (⊥ b)", "relative_intensity": 100, "raman_active": false, "kinetic_energy": "O 78%", "motion": "stretches Te–O"}, {"frequency_cm-1": 416, "symmetry": "Ag", "relative_intensity": null, "raman_active": true, "kinetic_energy": "O 86%"}, {"frequency_cm-1": 448, "symmetry": "Bu (⊥ b)", "relative_intensity": 7, "raman_active": false, "kinetic_energy": "O 86%"}, {"frequency_cm-1": 453, "symmetry": "Au (∥ b)", "relative_intensity": 0, "raman_active": false, "kinetic_energy": "O 79%, Ga 19%"}, {"frequency_cm-1": 454, "symmetry": "Bg", "relative_intensity": null, "raman_active": true, "kinetic_energy": "O 63%, Ga 35%"}, {"frequency_cm-1": 454, "symmetry": "Au (∥ b)", "relative_intensity": 12, "raman_active": false, "kinetic_energy": "O 88%"}, {"frequency_cm-1": 473, "symmetry": "Ag", "relative_intensity": null, "raman_active": true, "kinetic_energy": "O 93%"}, {"frequency_cm-1": 486, "symmetry": "Bg", "relative_intensity": null, "raman_active": true, "kinetic_energy": "O 88%"}, {"frequency_cm-1": 538, "symmetry": "Au (∥ b)", "relative_intensity": 6, "raman_active": false, "kinetic_energy": "O 95%"}, {"frequency_cm-1": 541, "symmetry": "Ag", "relative_intensity": null, "raman_active": true, "kinetic_energy": "O 89%"}, {"frequency_cm-1": 604, "symmetry": "Bu (⊥ b)", "relative_intensity": 67, "raman_active": false, "kinetic_energy": "O 92%", "motion": "stretches Ga–O and Te–O"}, {"frequency_cm-1": 605, "symmetry": "Bg", "relative_intensity": null, "raman_active": true, "kinetic_energy": "O 93%", "motion": "stretches Ga–O and Te–O"}, {"frequency_cm-1": 620, "symmetry": "Au (∥ b)", "relative_intensity": 54, "raman_active": false, "kinetic_energy": "O 91%", "motion": "stretches Ga–O"}, {"frequency_cm-1": 631, "symmetry": "Ag", "relative_intensity": null, "raman_active": true, "kinetic_energy": "O 90%", "motion": "stretches Ga–O"}, {"frequency_cm-1": 654, "symmetry": "Bg", "relative_intensity": null, "raman_active": true, "kinetic_energy": "O 91%", "motion": "stretches Ga–O"}, {"frequency_cm-1": 697, "symmetry": "Bu (⊥ b)", "relative_intensity": 19, "raman_active": false, "kinetic_energy": "O 95%", "motion": "stretches Ga–O"}, {"frequency_cm-1": 712, "symmetry": "Ag", "relative_intensity": null, "raman_active": true, "kinetic_energy": "O 92%", "motion": "stretches Ga–O"}, {"frequency_cm-1": 718, "symmetry": "Bu (⊥ b)", "relative_intensity": 39, "raman_active": false, "kinetic_energy": "O 88%", "motion": "stretches Ga–O"}, {"frequency_cm-1": 722, "symmetry": "Au (∥ b)", "relative_intensity": 2, "raman_active": false, "kinetic_energy": "O 94%", "motion": "stretches Ga–O and Te–O"}, {"frequency_cm-1": 732, "symmetry": "Ag", "relative_intensity": null, "raman_active": true, "kinetic_energy": "O 93%", "motion": "stretches Ga–O"}, {"frequency_cm-1": 778, "symmetry": "Au (∥ b)", "relative_intensity": 2, "raman_active": false, "kinetic_energy": "O 98%", "motion": "stretches Ga–O"}, {"frequency_cm-1": 781, "symmetry": "Bg", "relative_intensity": null, "raman_active": true, "kinetic_energy": "O 97%", "motion": "stretches Ga–O"}]}}, "structure": {"cell": {"a": 10.372, "b": 9.229, "c": 5.845, "beta": 105.66}, "sites": [["Ca", "4e", 0, 0.0985, 0.25], ["Ga", "8f", 0.208, 0.4092, 0.2448], ["Te", "4e", 0, 0.7189, 0.25], ["O", "8f", 0.1032, 0.1244, 0.6601], ["O", "8f", 0.1189, 0.2503, 0.09], ["O", "8f", 0.1766, 0.4393, 0.5343]], "relaxed_in": "r²SCAN", "starting_structure": "a calculated one from the Alexandria database"}, "ground_state": {"method": "r²SCAN", "program": "dft", "energy_above_hull_meV_per_atom": 84, "magnetic_order": "none"}, "notes_on_the_results": {"notes": ["No line or strength counts as a value, since the structure is unstable.", "The Born charges, as means over directions and each element's atoms, are 2.46 for Ca, 2.99 for Ga, 4.42 for Te and −2.14 for O. A line's dipole needn't follow from the mean Born charges, since their principal values run from 3.64 to 5.67 for Te and from −3.35 to −1.17 for O.", "An imaginary frequency means that in r²SCAN the crystal would distort along that vibration. Moving the atoms along the vibration at 64i cm⁻¹ would lower the space group to P-1."]}, "run_times": {"this_property": ["r²SCAN DFPT Γ-point phonons, permittivity and Born charges with their ground state (20 atoms, 40 k-points, further k-points of its own for the field's response): 73 s on 16 vCPUs (Intel Xeon)."]}}